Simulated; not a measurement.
{"formula": "Bi2Te3", "space_group": "R-3m", "property": "a dopant's or impurity's charge states, levels and formation energy", "of": {"defect": "Ce on Bi's site"}, "series": ["Guests on Bi's site in Bi2Te3 (R-3m)", "Ce on Bi's site in different crystals"], "results": {"r²SCAN+rVV10": {"method": {"name": "r²SCAN+rVV10 supercell at one k-point, searched from several starting structures in PBEsol, corrected for its size, and set against HSE06's band edges, with the energies of the states that are stable or nearly so from a larger supercell of 95 atoms at four k-points", "program": "VASP 6.6.1 for the supercells and the alignment of the band edges, and our DFT code for the host's permittivities, gap in HSE06 and competing phases, with our own scripts for the search, the relaxations and the size correction", "known_error": "Levels of a 4f shell weren't checked against measurement. In r²SCAN, Eu's lay 1.1 and 2.9 eV nearer the valence band, in two crystals, than an empirical model of spectra puts them. For impurities of all sorts it missed our pass mark in Ge, since it lacked over a fifth of the levels and it often mistook the change from one guest to another: 29 levels were 24% of the gap off on average, and mostly too high. The tests of the method as it's run here weren't blind: the calculation, and our rules for which values count, were refined after results on those cases had been seen, though nothing was fitted to them. Formation energies were checked only for 8 interstitial 3d metals in Si, and were 0.43 eV (16%) from measured ones on average, and mostly too low.", "formation_energies": "They are VASP's, all lowered by 0.05 eV, which is our DFT code's difference from it on single points at a charge of 0, each with its own elements. That is because VASP's PAW files here are lighter."}, "values": {"host_band_gap_in_HSE06_eV": 0.84, "stable_charges": [0], "further_charges_may_be_stable": true, "transition_levels": [], "formation_energy_with_fermi_level_at_valence_band_top_eV": {"+1": 0.47, "0": 0.46}, "formation_energy_with_fermi_level_in_mid_gap_eV": 0.46, "growth_for_these_energies": {"favours_the_defect": "most", "chemical_potentials_from_elements_at_0_K_eV": {"Ce": -3.72, "Bi": 0.0}, "in_equilibrium_with": ["solid Bi₈Te₇ from the Materials Project", "solid Ce₁₀Te₁₉ from the Materials Project"]}, "unpaired_electrons": {"0": 1}}, "bader_charges": {"method": "Bader's partition of r²SCAN+rVV10's density in our DFT code, on VASP's structures and spins, in units of e. They are usually much smaller than formal charges.", "by_the_cell's_charge": {"0": {"guest": 1.69, "atom_that_it_replaces": 0.74, "nearest_neighbours": [{"element": "Te", "count": 6, "mean_charge": -0.7, "in_the_perfect_crystal": -0.54}]}}}, "second_code": {"method": "Our DFT code repeated the stable states in r²SCAN+rVV10 as single points on VASP's structures and spins, with its own PAW files and its own energies of the elements. It then searched each for a lower electronic state, with the spin free and the atoms held. The structures, the band edges, any change in a larger supercell and any hydrogen-like estimate are taken from the first calculation, so those aren't checked.", "formation_energy_from_the_elements_in_mid_gap": {"VASP_eV": -3.21, "dft_eV": -3.26, "difference_as_percent": -1.4}, "search_by_charge": {"0": "It found no state more than 0.05 eV lower."}}}, "HSE06": {"method": {"name": "HSE06 supercell at one k-point, with the atoms relaxed from where r²SCAN+rVV10 left them after a search in PBEsol, and corrected for its size, with r²SCAN+rVV10's changes of energy in a larger supercell of 95 atoms at four k-points", "program": "Our DFT code, after the semilocal runs in VASP 6.6.1, with our own scripts for the search, the relaxations and the size correction", "known_error": "Levels of a 4f shell weren't checked against measurement. In r²SCAN, Eu's lay 1.1 and 2.9 eV nearer the valence band, in two crystals, than an empirical model of spectra puts them. For impurities of all sorts it missed our pass mark in Ge, since it lacked over a fifth of the levels and it often mistook the change from one guest to another: 30 levels were 24% of the gap off on average, and mostly too high. The tests of the method as it's run here weren't blind: the calculation, and our rules for which values count, were refined after results on those cases had been seen, though nothing was fitted to them."}, "values": {"host_band_gap_eV": 0.86, "stable_charges": [0], "further_charges_may_be_stable": true, "transition_levels": []}}, "DD-RSH-CAM": {"method": {"name": "DD-RSH-CAM supercell at one k-point, with the atoms relaxed from where r²SCAN+rVV10 left them after a search in PBEsol, and corrected for its size, with r²SCAN+rVV10's changes of energy in a larger supercell of 95 atoms at four k-points", "program": "Our DFT code, after the semilocal runs in VASP 6.6.1, with our own scripts for the search, the relaxations and the size correction", "known_error": "Levels of a 4f shell weren't checked against measurement. In r²SCAN, Eu's lay 1.1 and 2.9 eV nearer the valence band, in two crystals, than an empirical model of spectra puts them. For impurities of all sorts it missed our pass mark in Ge, since it lacked over a fifth of the levels and it often mistook the change from one guest to another: 30 levels were 23% of the gap off on average, and mostly too high. The tests of the method as it's run here weren't blind: the calculation, and our rules for which values count, were refined after results on those cases had been seen, though nothing was fitted to them."}, "values": {"host_band_gap_eV": 0.7, "stable_charges": [0], "further_charges_may_be_stable": true, "transition_levels": []}}}, "agreement": "The functionals r²SCAN+rVV10, HSE06 and DD-RSH-CAM agree that this defect stays neutral, with no donor or acceptor level. Further charges may be stable in each. These results aren't independent: the hybrids start from r²SCAN+rVV10's structures and spins, or from each other's, and try no other charge, and r²SCAN+rVV10 takes HSE06's band edges.", "formation_energy_from_the_elements_in_mid_gap": {"about": "The guest comes from its element at 0 K, and any atom that it replaces returns to its own, so no compound limits their chemical potentials. The Fermi level is in the middle of HSE06's gap, and each method has its own lowest charge there. The elements have r²SCAN's structures and magnetic orders in each method, but for weak moments and moves worth under 0.05 eV, and any change that r²SCAN found in a larger supercell is added in each. Unless it's noted otherwise, the r²SCAN and rev-vdW-DF2 values are VASP's, shifted by our DFT code's difference from it on single points in r²SCAN. The HSE06 value comes from the same code and supercells as its levels, with no dispersion forces. The rev-vdW-DF2 value comes from single points in VASP on r²SCAN's structures and spins, at each charge within 0.5 eV of the lowest in r²SCAN. HSE06's and rev-vdW-DF2's formation energies haven't been checked against measurements. HSE06's value rests on elemental Ce, and a hybrid is poorly suited to a metal with partly filled d bands.", "r²SCAN+rVV10": {"program": "VASP, shifted towards our DFT code", "charge": 0, "energy_eV": -3.26}, "HSE06": {"program": "our DFT code", "charge": 0, "energy_eV": -4.21, "by_charge_with_fermi_level_at_valence_band_top_eV": {"0": -4.21}}, "rev-vdW-DF2": {"program": "VASP, shifted towards our DFT code", "charge": 0, "energy_eV": -2.34}, "agreement": {"on_the_sign": "they agree", "spread_eV": 1.87, "spread_as_percent_of_the_mean_size": 57}}, "explaining_quantities": {"about": "These are for the first supercell, and the charges that came out stable, except those whose energy is only an estimate. Each functional relaxes from the last one's structure, and stops once it's predicted to gain under 8 meV more (16 in r²SCAN, after its first step), so distances may be a few hundredths of an Å off its own minimum, or still the last one's. One k-point can split bonds that should be equal, by as much as 6% for a soft centre in a narrow gap, and so a splitting of that size doesn't show a real distortion. A guest's move off its site may be false too. Orbitals are Kohn–Sham ones at the supercell's one k-point, which misses the band edges, and count from that functional's own valence-band top with no correction for the cell's charge, so they aren't transition levels. The nearest atoms needn't all be bonded.", "host_band_edges_on_r²SCAN+rVV10's_structure_with_the_mean_potentials_aligned": {"r²SCAN+rVV10": {"valence_band_top_eV": 0.0, "conduction_band_bottom_eV": 0.66}, "HSE06": {"valence_band_top_eV": -0.18, "conduction_band_bottom_eV": 0.66}}, "host_static_permittivity_in_r²SCAN_principal_values": [23.5, 102.9, 102.9], "r²SCAN+rVV10": {"moments_and_shares": "within VASP's atomic spheres", "nearest_atoms_of_the_replaced_atom_Å": {"Te": [3.05, 3.08, 3.11, 3.25, 3.27, 3.28]}, "by_charge": {"0": {"nearest_atoms_Å": {"Te": [3.19, 3.2, 3.21, 3.22, 3.23, 3.23]}, "guest_off_its_site_Å": 0.09, "largest_move_of_a_host_atom_Å": 0.14, "the_cell's_moment_μB": 1, "moment_on_the_guest_μB": 1.01, "highest_filled_orbital": {"eV": 0.07, "percent_on_the_guest": 98}, "lowest_empty_orbital": {"eV": 1.07, "percent_on_the_guest": 86}}}}, "HSE06": {"moments_and_shares": "Hirshfeld's and Voronoi's, in our DFT code", "nearest_atoms_of_the_replaced_atom_Å": {"Te": [3.05, 3.07, 3.09, 3.25, 3.27, 3.27]}, "by_charge": {"0": {"nearest_atoms_Å": {"Te": [3.18, 3.18, 3.19, 3.2, 3.2, 3.2]}, "guest_off_its_site_Å": 0.1, "largest_move_of_a_host_atom_Å": 0.12, "the_cell's_moment_μB": 1, "moment_on_the_guest_μB": 1.03, "highest_filled_orbital": {"eV": -0.31, "percent_on_the_guest": 1}, "lowest_empty_orbital": {"eV": 1.46, "percent_on_the_guest": 1}}}}, "DD-RSH-CAM": {"moments_and_shares": "Hirshfeld's and Voronoi's, in our DFT code", "nearest_atoms_of_the_replaced_atom_Å": {"Te": [3.05, 3.08, 3.11, 3.25, 3.27, 3.28]}, "by_charge": {"0": {"nearest_atoms_Å": {"Te": [3.17, 3.18, 3.2, 3.2, 3.21, 3.21]}, "guest_off_its_site_Å": 0.1, "largest_move_of_a_host_atom_Å": 0.12, "the_cell's_moment_μB": 1, "moment_on_the_guest_μB": 1.02, "highest_filled_orbital": {"eV": -0.34, "percent_on_the_guest": 1}, "lowest_empty_orbital": {"eV": 1.27, "percent_on_the_guest": 1}}}}}, "structure": {"host": {"relaxed_in": "r²SCAN+rVV10", "relaxed_by": "our DFT code", "cell": {"a": 4.395, "c": 31.38}, "sites": [["Bi", "6c", 0, 0, 0.3984], ["Te", "3a", 0, 0, 0], ["Te", "6c", 0, 0, 0.2137]], "starting_structure": "a measured one from the Crystallography Open Database"}, "defect_in_r²SCAN+rVV10": {"supercell_vectors_Å": [[-10.987, 3.806, 0.0], [-2.197, 6.344, -10.46], [-2.197, -8.881, -10.46]], "the_16_nearest_atoms_from_the_guest_by_charge_Å": {"0": [["Te", 2.23, -1.36, 1.84], ["Te", 0.0, 2.55, 1.94], ["Te", -2.28, -1.36, 1.8], ["Te", -2.2, 1.25, -1.99], ["Te", 2.21, 1.3, -1.95], ["Te", -0.04, -2.55, -1.98], ["Bi", 2.17, 3.77, 0.16], ["Bi", -2.17, 3.77, 0.15], ["Bi", 4.39, -0.05, 0.11], ["Bi", -4.4, -0.03, 0.07], ["Bi", 2.19, -3.84, 0.08], ["Bi", -2.23, -3.84, 0.08], ["Bi", 0.0, 2.55, -4.04], ["Bi", 2.2, -1.29, -4.05], ["Bi", -2.2, -1.27, -4.06], ["Te", 0.01, -2.5, 4.67]]}}}, "notes": {"on all the methods": ["Charges from +1 to −1 were calculated, in a supercell of 50 atoms whose images lie 11.6 Å apart. There, at one mean-value k-point, away from Γ, VASP relaxed 25 defect structures with PBEsol, and then, with r²SCAN+rVV10, the best at each charge that the defect held. A relaxation stops, often at its first step in the second functional, once it is predicted to gain under 4 meV more in the first or 8 meV in the second (16 after its first step), and that gain is counted. One that runs out of steps may have up to 50 meV left. The size correction (after Kumagai and Oba) uses a static permittivity of 23 to 103 by axis. Of the structures in PBEsol, 8 began from random distortions, at charges of +1 and 0. Where PBEsol left other forms near the best there, the lowest few were relaxed in r²SCAN+rVV10 too. That stage found no clearly lower state that is counted.", "Only the nearest neighbours are listed, so longer bonds may be left out.", "Every value leaves out spin–orbit coupling, which in r²SCAN+rVV10 narrows the host's gap by 0.60 eV (88%).", "The host was relaxed with its symmetry kept. On a coarser k-mesh that both codes took, VASP's gap with the supercell's PAW files differs from our DFT code's in HSE06 by −0.060 eV (−7.1%), and in DD-RSH-CAM by −0.023 eV (−3.4%). The conduction-band bottom is set by our DFT code's gap, so depths below it from VASP's cells would change by as much against VASP's own.", "DD-RSH-CAM's share of exact exchange comes from the electronic permittivity in r²SCAN, and wasn't made self-consistent. Fitted to the screening in the random-phase approximation on r²SCAN's bands, its inverse range is 1.16 Å⁻¹.", "Spin–orbit coupling closes the host's gap in r²SCAN, or nearly does, and may invert its bands, so that gap's change may understate how far the edges move.", "The search can still miss a lower structure. In 91 settled defects of a random sample, twelve further random starting structures at each charge that they held lowered the least energy at some Fermi level by over 0.1 eV in 11, in r²SCAN's first supercell. The median of those falls was 0.4 eV (17% of the gap), and the largest 1.9 eV. Counting unstable charges too, 27 of 424 states fell by over 0.1 eV. This record's values include no such further random structures.", "To scale any error here, 0.1 eV is 12% of this crystal's gap in HSE06. The tests and other runs of ours that the methods' notes cite mostly used earlier builds of the programs."], "on r²SCAN+rVV10": ["Aligned by the mean electrostatic potential, HSE06's valence-band top lies 0.18 eV below r²SCAN+rVV10's, and its conduction-band bottom level with r²SCAN+rVV10's, whose gap is 0.66 eV with the supercell's settings. Unless it is said below, a deep level stays put while those edges move, so its depth changes by that edge's shift.", "With r²SCAN+rVV10, VASP also relaxed the states that are stable or nearly so in a larger supercell, of 95 atoms whose images lie 15.2 Å apart, and corrected them likewise. That changed their energies by −0.26 eV at +1 and −0.23 eV at 0. In that cell they and the perfect crystal were last relaxed with four k-points in place of one, which by itself changed their energies by up to 0.19 eV. The results include those changes, while the structures are the first cell's. Any other charge takes the change of the nearest one that was repeated. Counting from the valence-band top, the first cell alone gave no level in the gap. A still larger cell might move the formation energy by up to as much again, either way.", "The defect is neutral at every Fermi level, with no level in the gap. No positive state was found to be stable in the gap (though the crossing (+1/0) lies only 0.01 eV inside the valence band).", "At a charge of 0, with one unpaired electron and 96% of the atoms' spin on one Ce, it has 6 Te at 3.19 to 3.23 Å, where Bi had 6 Te at 3.06 to 3.26 Å.", "Where Ce has a partly filled d or f shell, its levels are less sure, since r²SCAN misplaces such a shell. Spin–orbit coupling is left out, though it is strong in the f shell of Ce. At a charge of −1 the extra electrons spread widely from each of the search's usual starting structures that settled in PBEsol, whose conduction band lies too low. A DX centre isn't ruled out.", "The chemical potentials rest on energies at 0 K in r²SCAN+rVV10, by our DFT code, of the elements, the host and any competing phases, each relaxed within its symmetry and searched for lower magnetic states in small cells. Those phases were picked from lists of known and predicted crystals by earlier calculations and learned potentials' estimates, so one may have been missed. Unmeasured cells that seem to be only the host with a little of the guest weren't counted.", "The potentials depend on a compound of which our lists have no measured structure. If it isn't really so stable, the defect would usually cost less."], "on HSE06": ["Our DFT code then relaxed the perfect cell and two of the defect's structures in HSE06, on the same lattice but without dispersion forces. The perfect cell's atoms moved by up to 0.03 Å, which gained 0.03 eV, and the defect's structures were given the same moves beforehand. The valence-band top and the gap of 0.86 eV are HSE06's by our DFT code for the crystal's own cell, whose atoms were relaxed likewise, but on a k-mesh and with its symmetry kept. That widened the gap by 0.02 eV.", "At each structure's end our DFT code searched for a lower electronic state, with the net spin free. The atoms were held in that search, so it can miss a state that is lower only once they have moved. At a charge of +1 it found a state 0.33 eV lower, with a net moment of 2.0 μB, which isn't counted, since a carrier is in a band or a wide orbital there, which gains too much by exchange with itself in so small a cell.", "With r²SCAN+rVV10, VASP also relaxed the states that are stable or nearly so in a larger supercell, of 95 atoms whose images lie 15.2 Å apart, and corrected them likewise. That changed their energies by −0.26 eV at +1 and −0.23 eV at 0. In that cell they and the perfect crystal were last relaxed with four k-points in place of one, which by itself changed their energies by up to 0.19 eV. HSE06 wasn't run in that cell, and its energies at those charges are given the same changes. Any other charge takes the change of the nearest one that was repeated.", "The defect is neutral at every Fermi level, with no level found in the gap. No positive state was found to be stable in the gap. No negative state was found to be stable in the gap.", "Counting from the valence-band top, the study from r²SCAN+rVV10's energies, in HSE06's gap of 0.84 eV on r²SCAN's structure, has no level in the gap.", "At a charge of 0, with one unpaired electron and 97% of the atoms' spin on one Ce, it has 6 Te at 3.18 to 3.20 Å, where Bi had 6 Te at 3.05 to 3.25 Å.", "The defect's own relaxation in HSE06 gained 0.02 eV at +1 and 0.01 eV at 0.", "Where Ce has a partly filled d or f shell, its levels are less sure, since its starting structures and spins come from semilocal functionals, and a hybrid too can misplace such a shell. Spin–orbit coupling is left out, though it is strong in the f shell of Ce. At a charge of −1 the extra electrons spread widely from each of the search's usual starting structures that settled in PBEsol, whose conduction band lies too low. A DX centre isn't ruled out."], "on DD-RSH-CAM": ["Our DFT code then relaxed the perfect cell and two of the defect's structures in DD-RSH-CAM, on the same lattice but without dispersion forces. The perfect cell's atoms hardly moved. The valence-band top and the gap of 0.70 eV are DD-RSH-CAM's by our DFT code for the crystal's own cell, whose atoms were relaxed likewise, but on a k-mesh and with its symmetry kept. That hardly changed the gap. DD-RSH-CAM's share of exact exchange falls from 100% at short range to 4% at long range, which is the inverse of the crystal's electronic permittivity, and is half way between at 0.4 Å.", "At each structure's end our DFT code searched for a lower electronic state, with the net spin free. The atoms were held in that search, so it can miss a state that is lower only once they have moved. At a charge of +1 it found a state 0.63 eV lower, with a net moment of 2.0 μB, which isn't counted, since a carrier is in a band or a wide orbital there, which gains too much by exchange with itself in so small a cell.", "With r²SCAN+rVV10, VASP also relaxed the states that are stable or nearly so in a larger supercell, of 95 atoms whose images lie 15.2 Å apart, and corrected them likewise. That changed their energies by −0.26 eV at +1 and −0.23 eV at 0. In that cell they and the perfect crystal were last relaxed with four k-points in place of one, which by itself changed their energies by up to 0.19 eV. DD-RSH-CAM wasn't run in that cell, and its energies at those charges are given the same changes. Any other charge takes the change of the nearest one that was repeated.", "The defect is neutral at every Fermi level, with no level found in the gap. No positive state was found to be stable in the gap. No negative state was found to be stable in the gap.", "Counting from the valence-band top, the study from r²SCAN+rVV10's energies, in HSE06's gap of 0.8 eV, has no level in the gap.", "At a charge of 0, with one unpaired electron and 98% of the atoms' spin on one Ce, it has 6 Te at 3.17 to 3.21 Å, where Bi had 6 Te at 3.06 to 3.26 Å.", "The defect's own relaxation in DD-RSH-CAM gained 0.06 eV at +1 and 0.01 eV at 0.", "Where Ce has a partly filled d or f shell, its levels are less sure, since its starting structures and spins come from semilocal functionals, and a hybrid too can misplace such a shell. Spin–orbit coupling is left out, though it is strong in the f shell of Ce. At a charge of −1 the extra electrons spread widely from each of the search's usual starting structures that settled in PBEsol, whose conduction band lies too low. A DX centre isn't ruled out."]}, "run_times": ["HSE06 single point, with a search for lower states, in our DFT code (50 atoms): 195 s on 8 vCPUs (AMD EPYC).", "HSE06 relaxation, with a search for lower states, in our DFT code (50 atoms): 16 s on one H200.", "HSE06 band edges of the host in our DFT code, 2 runs (5 atoms): 8 to 13 s each on 16 vCPUs (AMD EPYC, Intel Xeon).", "HSE06 relaxation of the host's own cell in our DFT code (5 atoms): 56 s on 8 vCPUs (Intel Xeon).", "HSE06 relaxation, with a search for lower states, in our DFT code, 2 runs (50 atoms): 1,038 to 1,742 s each on 8 vCPUs (Intel Xeon).", "DD-RSH-CAM single point, with a search for lower states, in our DFT code (50 atoms): 228 s on 8 vCPUs (AMD EPYC).", "DD-RSH-CAM relaxation, with a search for lower states, in our DFT code, 3 runs (50 atoms): 136 to 6,564 s each on 8 vCPUs (AMD EPYC, Intel Xeon).", "DD-RSH-CAM band edges of the host in our DFT code (5 atoms): 8 s on 16 vCPUs (AMD EPYC).", "DD-RSH-CAM relaxation of the host's own cell in our DFT code (5 atoms): 15 s on 8 vCPUs (AMD EPYC).", "HSE06 single point of a reference in our DFT code, 2 runs (1 to 2 atoms): 15 to 16 s each on 8 vCPUs (AMD EPYC).", "r²SCAN+rVV10 single point, with a search for lower states, in our DFT code, 2 runs (50 atoms): 40 to 239 s each on 8 vCPUs (AMD EPYC, Intel Xeon).", "r²SCAN+rVV10 single point of a reference in our DFT code, 2 runs (1 to 2 atoms): 6 to 10 s each on 8 vCPUs (Intel Xeon)."]}